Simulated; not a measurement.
{"what": "Modifying a surface, as before an etch: added Cl, on bare Ag(111)", "coverage": "3 Cl atoms in the cell, which is 3.5 per nm², or 1/4 for each (1×1) cell of the unreconstructed face", "series": "The coverage changes, through 1, 3, 4, 6, 9, 12 and 18 in the cell.", "method": "Plane-wave PAW DFT in our DFT code, with a smooth cutoff centred on 570 eV, a shifted 4×4 mesh, a dipole correction, and Gaussian smearing of 0.2 eV, extrapolated to zero. Slabs and gases were relaxed in r²SCAN+rVV10. RPBE and rev-vdW-DF2 are single points on the r²SCAN+rVV10 structures and lattice, and of those only rev-vdW-DF2 has dispersion. The cell keeps the untreated lattice, so a modified layer can be strained. Energies have no zero-point, thermal or spin–orbit terms, and none is a barrier. Each slab's energy had a search for lower electronic states, spin-polarised ones included. Each gas is the lowest of a few shapes, in each functional's own lowest spin, which needn't be the measured ground state.", "starting_surface": "Ag₆₀, over 86.3 Å². The slab was cut from the bulk crystal, with 5 atomic layers. The lowest 2 are held at the bulk's places.", "search": "Basin hopping with short anneals, on the learned potentials PET-MAD-XS and PET-MAD-S (1.6), which have no spin, tried 10,400 structures, with the added atoms on the surface, in its bonds and beneath it. The lowest structures with other added elements were also tried here, first on a learned potential. The surface's own atoms could move, but none was added or lost. A structure didn't count if a molecule had come off, if two like added atoms had bonded, if one lay among the held atoms, or if it stood over 6 Å above the starting top. DFT calculated 14 of them and relaxed 11, with PET-MAD-S choosing the optimiser's steps. DFT ranked them without spin, apart from the few that had a search for lower states. The lowest in this cell needn't be the real surface's form, nor one that it can reach.", "known_errors": "This kind's check against measurements passed for structures, and missed for energies and levels. In r²SCAN+rVV10, 25 bond lengths of adatoms on metals, Si and Ge were off by a mean 1.3% (0.03 Å), and the commonest site was right in all 30 layers, though for I on Ni(100) the lowest structure was a rebuilt one, and not the measured overlayer. It overbound H, O, Cl and I on metals by a mean 12% of the bond to the free atom (0.41 eV in 14 cases, against a mark of 8%), and by 28% in the four with a halogen. On those 14, rev-vdW-DF2 erred by 12% and RPBE by 5%. They take the lowest calculated coverage, which can be below the measured one. In r²SCAN+rVV10, eight changes of a work function, ionisation energy or electron affinity were off by a mean 38% (0.51 eV, against a mark of 25%), and 11 of 12 measured signs were right. The largest error was 87% (2.6 eV), for O on diamond, where the search found a rebuilt layer that the real surface needn't have. Against nine measured enthalpies of reactions among main-group gases, the bare electronic energies were off by a mean 2% (0.16 eV) in r²SCAN+rVV10, 8% in RPBE, 5% in rev-vdW-DF2 and 2% in HSE06. Against four of tungsten's fluorides, which also lack spin–orbit coupling, r²SCAN+rVV10 overbound by a mean 7% (0.9 eV). Removal energies haven't been checked against measurements, and aren't etch rates. They can jump by several eV between coverages, with how well the hole heals. Of about 1,600 whose remaining atoms another calculation also reached, a fifth were over 10% lower with the rest in its lowest known form. RPBE's removal energies can be far below the others'. In one test each on Si, TiN and HfO₂, relaxing the slabs in RPBE at its own volume raised them by 1, 5 and 19% (up to 0.65 eV), which closed under a fifth of that difference. A second search, twice as hard and from another seed, ended over 0.05 eV a cell above or below the first in 3 of 78 plain overlayers, and in 33 of 76 rebuilt layers. Those 33 differed by a median 3% of the mean reaction energy (0.04 eV), and four by over 10%. On the same structures and one k-point, VASP differed from our DFT code by a mean 0.7% in both 173 reaction energies (0.01 eV) and 100 removal energies (0.03 eV). ", "lowest_structure_in_r²SCAN+rVV10": "The added atoms lie on the surface, and break none of its back bonds.", "reaction_energies_eV (negative is downhill)": [{"reaction": "1/2 Cl₂(g) → Cl(surface)", "mean_from_the_starting_surface": {"r²SCAN+rVV10": -2.03, "RPBE": -1.25, "rev-vdW-DF2": -1.67}, "methods_on_its_sign": "they agree", "mean_from_1_to_3_in_the_cell": {"r²SCAN+rVV10": -2.03, "RPBE": -1.28, "rev-vdW-DF2": -1.68}}, {"reaction": "Cl(g) → Cl(surface)", "mean_from_the_starting_surface": {"r²SCAN+rVV10": -3.34, "RPBE": -2.54, "rev-vdW-DF2": -3.09}, "methods_on_its_sign": "they agree"}, {"reaction": "HCl(g) → Cl(surface) + 1/2 H₂(g)", "mean_from_the_starting_surface": {"r²SCAN+rVV10": -1.07, "RPBE": -0.34, "rev-vdW-DF2": -0.81}, "methods_on_its_sign": "they agree"}], "taking_off_an_atom": {"about": "The energy to take one atom of the surface into the gas, alone or with ligands from within 5 Å. PET-MAD-S ranked up to 12 unlike atoms that have enough within that reach, mostly with only their own and the nearest others, and DFT relaxed what the easiest of those left behind. That had no further search, so each value is an upper bound on its reaction's energy in this cell. A lone atom was taken from a modified site. Bonds and moves are net changes, since a like atom can drop into the hole. Only these products were tried.", "from_this_surface": [{"leaves_as": "Ag(g)", "its_unpaired_electrons_in_r²SCAN+rVV10": 1, "energy_eV": {"r²SCAN+rVV10": 3.54, "RPBE": 2.18, "rev-vdW-DF2": 3.09}, "methods_on_the_sign": "they agree", "bonds_cut": {"Ag–Ag": 9, "Ag–Cl": 1}, "atoms_tried": 2, "largest_move_of_the_rest_Å": 1.3}, {"leaves_as": "AgCl(g)", "its_unpaired_electrons_in_r²SCAN+rVV10": 0, "energy_eV": {"r²SCAN+rVV10": 3.76, "RPBE": 1.81, "rev-vdW-DF2": 3.15}, "methods_on_the_sign": "they agree", "bonds_cut": {"Ag–Ag": 9, "Ag–Cl": 2}, "its_ligands": "It had 1 of its 1 ligand already.", "atoms_tried": 6, "largest_move_of_the_rest_Å": 0.12}], "from_the_starting_surface": [{"leaves_as": "Ag(g)", "its_unpaired_electrons_in_r²SCAN+rVV10": 1, "energy_eV": {"r²SCAN+rVV10": 3.88, "RPBE": 2.57, "rev-vdW-DF2": 3.41}, "methods_on_the_sign": "they agree", "bonds_cut": {"Ag–Ag": 9}, "atoms_tried": 1, "largest_move_of_the_rest_Å": 0.06}]}, "the_modified_layer": {"about": "All in r²SCAN+rVV10, as means over each group. For the surface's own atoms, two numbers are the values before and after the modification. Bonds are judged by distance. A back bond joins two of the starting surface's atoms, other than H and terminal groups, and counts as broken once it's 25% longer or another atom has gone into it. ICOHP (more negative for a stronger covalent bond, and not a bond energy) and the bond order ICOBI come from our DFT code's own, still provisional projection, and compare only between bonds of the same elements. Bader's charges are left out where their basins are in doubt. Löwdin's depend on the projection, and show only trends.", "added_atoms": [{"atoms": "2 Cl, bonded to 3 Ag, in an fcc hollow", "height_over_those_Å": 1.96, "Bader_charge_e": -0.53, "Löwdin_charge_e": -0.53, "Cl–Ag": {"length_Å": 2.61, "ICOHP_eV": -0.94, "ICOBI": 0.15}}, {"atoms": "1 Cl, bonded to 3 Ag, in an hcp hollow", "height_over_those_Å": 1.98, "Bader_charge_e": -0.53, "Löwdin_charge_e": -0.53, "Cl–Ag": {"length_Å": 2.614, "ICOHP_eV": -0.93, "ICOBI": 0.15}}], "lowest_and_highest_added_atom_over_the_starting_top_Å": [1.95, 1.97], "mean_distance_to_the_nearest_like_added_atom_Å": {"Cl": 4.37}, "the_surface's_atoms": [{"atoms": "9 Ag, bonded to 1 Cl of the added atoms", "rise_Å": -0.01, "Bader_charge_e": [-0.02, 0.14], "change_of_Löwdin_charge_e": 0.16, "back_bonds_an_atom": {"before": 9.0, "kept": 9.0}, "kept_back_bonds": {"to": "Ag", "length_Å": [2.881, 2.885], "ICOHP_eV": [-0.62, -0.59], "ICOBI": [0.099, 0.092]}}], "broken_back_bonds_in_the_cell": 0}, "levels_eV": {"work_function_before_and_after": {"r²SCAN+rVV10": [4.5, 5.52], "RPBE": [4.26, 5.29], "rev-vdW-DF2": [4.74, 5.66]}, "its_change": {"r²SCAN+rVV10": 1.02, "RPBE": 1.03, "rev-vdW-DF2": 0.92}}, "other_structures": {"others_that_r²SCAN+rVV10_relaxed_to_within_0.01_to_0.2_eV_a_cell": 7, "some_with_other_sites_or_bonds (which needn't be the next lowest)": [{"r²SCAN+rVV10_energy_above_this_one_eV_a_cell": -0.01, "added_atoms": "3 Cl bonded to 3 Ag, in an fcc hollow. Broken bonds of the surface's own: 0."}, {"r²SCAN+rVV10_energy_above_this_one_eV_a_cell": 0.01, "added_atoms": "2 Cl bonded to 3 Ag, in an hcp hollow; 1 Cl bonded to 3 Ag, in an fcc hollow. Broken bonds of the surface's own: 0."}, {"r²SCAN+rVV10_energy_above_this_one_eV_a_cell": 0.07, "added_atoms": "3 Cl bonded to 3 Ag. Broken bonds of the surface's own: 24. New ones: 24."}]}, "structure": {"about": "Relaxed in r²SCAN+rVV10, in Cartesian Å, and without its 36 deepest atoms.", "cell": [[9.985, 0.0, 0.0], [-4.993, 8.648, 0.0], [0.0, 0.0, 29.0]], "added": ["Cl 0.82 7.20 13.37", "Cl -2.48 4.34 13.35", "Cl 4.94 8.62 13.35"], "others": ["Ag 1.68 5.70 11.40", "Ag 6.60 2.83 11.40", "Ag 1.70 0.01 11.40", "Ag -0.78 4.30 11.39", "Ag 4.12 7.13 11.39", "Ag -0.88 7.20 11.38", "Ag 6.65 0.02 11.38", "Ag 6.61 5.78 11.36", "Ag 9.13 1.46 11.36", "Ag 4.13 1.45 11.35", "Ag 1.68 2.86 11.33", "Ag 4.14 4.28 11.33", "Ag -1.69 8.61 9.06", "Ag 5.83 1.43 9.06", "Ag 8.32 2.86 9.06", "Ag 5.81 7.18 9.06", "Ag 3.31 5.76 9.05", "Ag 0.81 4.32 9.05", "Ag -1.67 5.75 9.05", "Ag 3.31 8.63 9.05", "Ag 0.82 7.19 9.03", "Ag 5.82 4.31 9.02", "Ag 0.81 1.41 9.02", "Ag 3.32 2.85 8.99"]}, "run_times": ["r²SCAN+rVV10 relaxation of the starting surface in our DFT code, with other functionals' single points (60 atoms): 1,035 s on 16 vCPUs (AMD EPYC).", "r²SCAN+rVV10 relaxations of a gas in our DFT code, with other functionals' single points, 6 runs (1 to 2 atoms): 29 to 343 s each on 8 vCPUs (AMD EPYC).", "relaxations with the treatment undone, on the learned potential PET-MAD-S (1.6): 62 s on 32 vCPUs (AMD EPYC 9755).", "r²SCAN+rVV10 relaxations of the surfaces that products leave behind, in our DFT code, with other functionals' single points, 2 runs (59 to 61 atoms): 558 to 2,306 s each on 32 vCPUs (AMD EPYC).", "basin hopping on the learned potentials PET-MAD-XS and PET-MAD-S (1.6), 2 runs (63 atoms): 596 to 770 s each on 16 vCPUs (AMD EPYC, Intel Xeon).", "r²SCAN+rVV10 relaxations of a coverage's candidates in our DFT code, with other functionals' single points, 2 runs (63 atoms): 713 to 2,638 s each on 32 vCPUs (AMD EPYC).", "relaxations with a learned potential, and not DFT, 3 runs (63 atoms): 1 s each on one shared H100."]}